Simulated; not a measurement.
{"formula": "Zr2InN", "space_group": "P6_3/mmc", "property": "electric field gradients and quadrupole couplings", "method": {"name": "r²SCAN", "program": "dft", "known_error": "In our tests on 74 crystals, 83 quadrupole couplings of various elements lay typically 10% from the measured ones, and within 25% four times in five, though small ones can be far off."}, "notes": ["The gradients are for atoms at rest. Vzz is the tensor's principal value of largest size. A coupling is the size of eQVzz/h, for the isotope's tabulated quadrupole moment Q (Stone, IAEA, INDC(NDS)-0833, 2021).", "Spin–orbit coupling is left out, which can move the gradients at and beside In. In our tests it moved some heavy elements' by next to nothing, and Bi's in Bi₂Se₃ by over half."], "caution": "Some of these results are doubtful; see the notes after them.", "structure": {"cell": {"a": 3.29, "c": 14.915}, "sites": [["Zr", "4f", "1/3", "2/3", 0.5839], ["In", "2c", "1/3", "2/3", 0.25], ["N", "2a", 0, 0, 0]], "relaxed_in": "r²SCAN", "starting_structure": "a calculated one from the Materials Project"}, "values": {"sites": {"Zr": {"Vzz_1e21_V_per_m2": 3.05, "asymmetry": 0.0, "isotope": "91Zr", "quadrupole_coupling_size_MHz": 13.0, "highest_NQR_line_MHz": 3.9}, "In": {"Vzz_1e21_V_per_m2": -24.3, "asymmetry": 0.0, "Vzz_axis": "along c", "isotope": "115In", "quadrupole_coupling_size_MHz": 453, "highest_NQR_line_MHz": 75.5}, "N": {"Vzz_1e21_V_per_m2": -0.13, "asymmetry": 0.0, "isotope": "14N", "quadrupole_coupling_size_MHz": 0.062, "highest_NQR_line_MHz": 0.047}}}, "ground_state": {"method": "r²SCAN", "program": "dft", "energy_above_hull_meV_per_atom": 0, "magnetic_order": "none"}, "notes_on_the_results": {"notes": ["By Löwdin's projections, In's p orbital along the axis of Vzz holds 1.05 electrons, and the two across it 0.64 each on average. These counts move charge from anions to cations, so they compare only between sites with like neighbours, and to about 0.03 electron. They can explain a change of tens of percent in a gradient, but no smaller one.", "At Zr and N, a coarser mesh of k-points may change the gradient by up to a quarter, or by 0.04 × 10²¹ V/m² where it is small."]}, "run_times": {"this_property": ["r²SCAN single point with electric field gradients (8 atoms, 3,750 k-points): 6 s on 16 vCPUs (AMD EPYC).", "r²SCAN single point with electric field gradients (8 atoms, 1,805 k-points): 9 s on 4 vCPUs (AMD EPYC).", "r²SCAN single point (8 atoms, 900 k-points): 9 s on 4 vCPUs (AMD EPYC).", "Together these used 2.8 vCPU-minutes."]}}